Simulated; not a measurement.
{"material": "amorphous SiO₂/largely crystalline HfO₂ with an oxide layer of 75% Lu and 25% Sr", "family": "dipole layers between amorphous silica and largely crystalline hafnia", "design": {"dopant": "Lu", "codopant": "Sr", "share": 25}, "added_cations_1e14_per_cm2": {"Lu": 5.44, "Sr": 1.81}, "method": "Learned potentials made this structure. NEP89 quenched the two films, and PET-MAD relaxed them, and then, with every mass set to 25 u, melted the middle of the stack at 5000 K, held it at 3200 K for 4.5 ps, cooled it to 1400 K in 9 ps and then to 100 K, and relaxed it. r²SCAN at 500 eV (PAW, Γ point, dipole correction) then relaxed it for up to 12 steps, towards 0.12 eV/Å. Atoms tagged 0 stayed where the potentials put them, and those tagged 2 moved as one body. The undoped stacks' and crystalline oxides' values were calculated beforehand in the DFT code, with the same PAW files. A threshold shift is the vacuum step of a blank, which is the same stack with a layer of HfO₂, less this stack's.", "check_against_measurements": "This method missed its check: for six elements, differences between mean shifts were 0.32 V off, where 0.25 was allowed and predicting no change gives 0.44. That supports a large change's direction, and not its size. The other quantities are unchecked. No measured shift was compared for Lu. Measured with Sr alone, in other stacks: the most negative of five caps of unknown dose (Kirsch et al., Applied Physics Letters, 2008), whose shifts were 0.25 to 0.6 V in size (Sivasubramani et al., VLSI Symposium 2007).", "limits": "There is no silicon channel, gate metal or fixed charge, and the layer was put at the interface by hand. The potentials have no explicit long-range electrostatics. PET-MAD's energies favour large dipoles more than r²SCAN's do, so it probably exaggerates differences between layers. The slab's free faces can set its gap. The melt's height is fixed by an assumed volume for each oxide, which the added thickness mostly repeats.", "note": "This is one small glass. Its step scatters from glass to glass by 0.6 to 1.2 V, depending on the layer, so only the mean of many is a prediction. A state's shares are as the DFT code divides it among the atoms, and another division would give other shares.", "zero_of_the_shifts": "The blank only adds HfO₂ to HfO₂, which should shift nothing, yet its vacuum step lies 0.26 ± 0.05 V from that of the stack with no layer, for an unknown cause. So the zero of these shifts is unsure by about that much, and those from the blank were mostly more negative than the measured ones.", "threshold_shift_of_all_cells_V": {"mean": -0.418, "standard_error": 0.079, "cells": 126, "mean_from_the_stack_with_no_layer": -0.154}, "r2SCAN": {"vacuum_step_hafnia_less_silica_eV": -0.684, "slab_gap_eV": 4.142, "highest_filled_state_shares": {"O": 0.95, "Si": 0.0, "Hf": 0.05, "Lu": 0.0, "Sr": 0.0}, "lowest_empty_state_shares": {"O": 0.63, "Si": 0.08, "Hf": 0.09, "Lu": 0.14, "Sr": 0.07}, "threshold_shift_V": -1.26, "largest_force_left_eV_per_angstrom": 0.114, "dopants": {"Lu": {"effective_coordination_number": 4.82, "oxygen_bond_angstrom": 2.177, "share_of_its_oxygens_on_Si": 0.5, "share_of_its_oxygens_on_Hf": 0.64}, "Sr": {"effective_coordination_number": 6.07, "oxygen_bond_angstrom": 2.63, "share_of_its_oxygens_on_Si": 0.62, "share_of_its_oxygens_on_Hf": 0.62}}, "Si_O_Si_bridges": 39, "oxygens_on_one_Si": 18, "O_O_bonds": 0}, "structure_from_the_learned_potentials": {"cell_angstrom": [10.5, 10.5, 29.0], "elements": "O O O O O Si Si O Si Si Si Si O O O O O O Si O O O Si O Si Si O Si Si O O O O O O Si O O O O Si O O O O Si Si Si O O O Si Si Si O O O O O O O Si O O O Si O O Si Si O O Hf Hf O Hf Hf O Hf O O O O O Hf O O O O Hf O O Hf Hf Hf Hf Hf O Hf O O Hf Hf O O O O O O O O Hf O O Hf O Hf O O O O O Hf O O Hf O O O O O Hf O O O O Hf O Hf O O O Hf O O O Lu Lu Sr O O Lu O O Lu Lu Sr Lu O O O O O", "tags": "1110001010101101001111000100110001011100111010110101001111011100011100002121211222111211111221211111222121112222222222212111111221222111211212221111111111111111111", "positions_angstrom": [[7.108, 0.587, 9.366], [0.914, 8.155, 9.238], [1.057, 8.039, 13.245], [3.056, 2.138, 5.233], [9.836, 2.84, 7.526], [6.588, 8.017, 8.483], [0.587, 8.233, 14.834], [6.633, 6.939, 7.278], [2.249, 8.967, 9.734], [5.746, 5.693, 6.791], [3.152, 4.529, 12.275], [9.728, 3.36, 5.972], [8.219, 1.337, 13.604], [1.599, 10.114, 10.807], [7.892, 8.933, 8.328], [3.296, 4.84, 10.714], [4.562, 0.267, 6.4], [6.863, 2.815, 7.466], [7.921, 7.096, 10.946], [5.665, 2.711, 9.794], [5.333, 7.357, 13.456], [6.495, 7.203, 9.939], [1.737, 2.535, 6.067], [1.404, 1.349, 7.143], [3.181, 6.99, 6.646], [0.195, 6.747, 9.599], [0.522, 5.616, 8.475], [4.098, 9.515, 7.267], [8.993, 2.098, 12.413], [3.794, 6.54, 17.038], [2.936, 9.624, 8.419], [5.341, 8.984, 8.156], [10.031, 4.957, 6.097], [10.332, 1.182, 12.116], [1.696, 6.51, 6.245], [0.222, 0.483, 10.73], [3.257, 8.232, 10.765], [10.154, 5.93, 13.395], [3.284, 7.019, 8.281], [5.412, 4.876, 8.152], [5.454, 8.109, 14.86], [0.503, 1.646, 9.64], [4.601, 4.322, 12.917], [1.871, 3.975, 6.835], [0.733, 2.027, 14.679], [6.883, 3.196, 5.871], [8.851, 5.016, 13.045], [2.112, 2.78, 14.243], [3.531, 8.483, 6.144], [9.5, 3.607, 12.604], [0.426, 2.668, 5.111], [0.986, 6.496, 12.643], [5.512, 3.273, 8.266], [0.095, 1.511, 8.098], [9.088, 6.92, 9.822], [9.402, 10.089, 10.359], [0.759, 6.346, 11.061], [7.853, 4.727, 14.259], [6.562, 4.777, 5.742], [4.052, 8.749, 15.298], [7.922, 5.745, 11.869], [8.437, 10.252, 9.047], [9.449, 0.382, 8.001], [4.343, 6.039, 6.066], [8.344, 2.953, 5.264], [6.569, 1.556, 10.559], [5.908, 0.626, 11.711], [7.909, 8.397, 11.842], [0.892, 5.282, 6.937], [4.426, 1.811, 6.024], [4.299, 2.592, 7.447], [5.72, 2.302, 5.176], [7.447, 1.864, 23.459], [0.588, 8.326, 19.622], [2.194, 0.72, 23.878], [0.447, 3.144, 19.729], [3.946, 1.87, 23.459], [6.028, 9.507, 20.085], [7.528, 8.244, 19.777], [2.191, 5.974, 23.886], [0.443, 3.124, 21.88], [9.194, 8.414, 23.828], [2.537, 1.282, 16.892], [5.483, 4.094, 15.874], [2.379, 0.48, 18.822], [5.698, 0.72, 23.882], [2.407, 5.843, 12.99], [3.708, 3.941, 17.877], [9.233, 9.589, 20.11], [7.52, 3.036, 19.758], [0.457, 1.611, 18.228], [0.441, 5.649, 22.072], [3.942, 7.124, 23.456], [8.039, 8.145, 16.212], [9.194, 9.781, 22.35], [4.09, 2.511, 16.217], [8.967, 5.565, 18.427], [9.21, 0.738, 16.542], [9.171, 0.49, 18.587], [1.282, 7.087, 15.747], [9.192, 5.972, 23.889], [0.443, 1.867, 23.459], [5.695, 9.785, 22.353], [2.015, 9.618, 20.263], [5.694, 5.976, 23.886], [2.131, 4.425, 20.207], [7.749, 9.236, 17.88], [9.418, 7.117, 19.62], [7.446, 0.399, 22.061], [5.693, 3.162, 23.833], [9.195, 3.158, 23.842], [2.193, 9.788, 22.35], [2.19, 8.415, 23.822], [0.443, 8.375, 21.869], [7.444, 7.121, 23.458], [0.443, 0.402, 22.064], [9.193, 4.531, 22.367], [7.453, 3.122, 21.88], [5.69, 8.416, 23.828], [3.382, 1.75, 14.4], [3.944, 8.376, 21.87], [2.432, 3.89, 15.418], [0.668, 0.782, 16.211], [0.204, 4.475, 18.105], [9.276, 1.918, 20.024], [2.752, 8.204, 16.916], [7.567, 4.099, 17.999], [7.448, 8.371, 21.872], [3.943, 5.648, 22.073], [1.665, 7.166, 18.431], [3.947, 0.402, 22.066], [5.694, 4.536, 22.364], [2.196, 3.161, 23.834], [4.285, 1.436, 19.02], [9.105, 4.381, 20.213], [3.68, 9.525, 18.027], [0.442, 7.123, 23.456], [5.666, 4.023, 20.072], [3.75, 3.212, 19.812], [9.192, 0.715, 23.88], [6.944, 6.617, 18.79], [7.446, 5.648, 22.072], [2.191, 4.534, 22.362], [3.946, 3.124, 21.877], [6.678, 9.232, 14.829], [7.956, 2.202, 11.149], [5.833, 5.327, 14.161], [4.21, 6.503, 10.014], [7.612, 2.546, 15.855], [1.437, 9.584, 15.283], [2.12, 3.321, 12.71], [1.974, 5.247, 17.095], [6.24, 7.035, 15.889], [0.671, 9.651, 17.987], [7.273, 10.038, 12.939], [5.532, 5.376, 17.648], [3.055, 9.786, 13.124], [5.628, 0.038, 18.188], [7.31, 1.38, 18.623], [5.581, 1.29, 16.392], [9.519, 8.588, 14.938], [2.097, 1.96, 20.12], [8.962, 6.545, 16.714]]}, "structure_after_r2SCAN": {"cell_angstrom": [10.5, 10.5, 29.0], "elements": "O O O O O Si Si O Si Si Si Si O O O O O O Si O O O Si O Si Si O Si Si O O O O O O Si O O O O Si O O O O Si Si Si O O O Si Si Si O O O O O O O Si O O O Si O O Si Si O O Hf Hf O Hf Hf O Hf O O O O O Hf O O O O Hf O O Hf Hf Hf Hf Hf O Hf O O Hf Hf O O O O O O O O Hf O O Hf O Hf O O O O O Hf O O Hf O O O O O Hf O O O O Hf O Hf O O O Hf O O O Lu Lu Sr O O Lu O O Lu Lu Sr Lu O O O O O", "tags": "1110001010101101001111000100110001011100111010110101001111011100011100002121211222111211111221211111222121112222222222212111111221222111211212221111111111111111111", "positions_angstrom": [[7.088, 0.602, 9.321], [0.884, 8.165, 9.206], [0.945, 8.1, 13.146], [3.056, 2.138, 5.233], [9.836, 2.84, 7.526], [6.588, 8.017, 8.483], [0.452, 8.33, 14.719], [6.633, 6.939, 7.278], [2.22, 8.966, 9.718], [5.746, 5.693, 6.791], [3.019, 4.558, 12.206], [9.728, 3.36, 5.972], [8.196, 1.423, 13.57], [1.564, 10.123, 10.77], [7.892, 8.933, 8.328], [3.162, 4.872, 10.645], [4.562, 0.267, 6.4], [6.863, 2.815, 7.466], [7.904, 7.073, 10.898], [5.664, 2.72, 9.794], [5.245, 7.281, 13.311], [6.479, 7.199, 9.924], [1.737, 2.535, 6.067], [1.404, 1.349, 7.143], [3.181, 6.99, 6.646], [0.161, 6.758, 9.57], [0.522, 5.616, 8.475], [4.098, 9.515, 7.267], [9.003, 2.139, 12.38], [3.677, 6.6, 16.914], [2.936, 9.624, 8.419], [5.341, 8.984, 8.156], [10.031, 4.957, 6.097], [10.327, 1.185, 12.116], [1.696, 6.51, 6.245], [0.194, 0.496, 10.72], [3.215, 8.238, 10.754], [10.058, 5.982, 13.361], [3.284, 7.019, 8.281], [5.412, 4.876, 8.152], [5.335, 8.083, 14.69], [0.481, 1.664, 9.64], [4.472, 4.312, 12.825], [1.871, 3.975, 6.835], [0.55, 2.139, 14.61], [6.883, 3.196, 5.871], [8.807, 5.015, 12.982], [1.938, 2.856, 14.154], [3.531, 8.483, 6.144], [9.518, 3.65, 12.505], [0.426, 2.668, 5.111], [0.9, 6.54, 12.612], [5.512, 3.273, 8.266], [0.095, 1.511, 8.098], [9.049, 6.916, 9.749], [9.358, 10.116, 10.369], [0.676, 6.353, 11.037], [7.792, 4.673, 14.168], [6.562, 4.777, 5.742], [3.932, 8.734, 15.117], [7.87, 5.709, 11.793], [8.42, 10.263, 9.035], [9.449, 0.382, 8.001], [4.343, 6.039, 6.066], [8.344, 2.953, 5.264], [6.586, 1.565, 10.536], [5.954, 0.629, 11.691], [7.91, 8.362, 11.804], [0.892, 5.282, 6.937], [4.426, 1.811, 6.024], [4.299, 2.592, 7.447], [5.72, 2.302, 5.176], [7.319, 1.961, 23.315], [0.464, 8.414, 19.482], [2.066, 0.818, 23.735], [0.311, 3.225, 19.593], [3.818, 1.968, 23.315], [5.901, 9.587, 19.943], [7.404, 8.318, 19.647], [2.063, 6.071, 23.743], [0.315, 3.221, 21.736], [9.066, 8.511, 23.684], [2.371, 1.37, 16.772], [5.359, 4.119, 15.768], [2.251, 0.556, 18.692], [5.57, 0.817, 23.738], [2.315, 5.876, 12.956], [3.57, 4.009, 17.74], [9.1, 9.674, 19.975], [7.388, 3.139, 19.622], [0.298, 1.697, 18.107], [0.313, 5.746, 21.928], [3.813, 7.221, 23.313], [7.899, 8.22, 16.083], [9.066, 9.879, 22.206], [3.941, 2.558, 16.104], [8.846, 5.656, 18.282], [9.054, 0.788, 16.436], [9.021, 0.586, 18.484], [1.129, 7.186, 15.643], [9.063, 6.069, 23.746], [0.315, 1.964, 23.316], [5.567, 9.882, 22.21], [1.892, 9.699, 20.118], [5.565, 6.073, 23.742], [2.002, 4.51, 20.048], [7.603, 9.308, 17.744], [9.291, 7.209, 19.468], [7.318, 0.496, 21.918], [5.565, 3.26, 23.69], [9.066, 3.256, 23.698], [2.065, 9.885, 22.206], [2.062, 8.512, 23.678], [0.315, 8.472, 21.726], [7.316, 7.218, 23.315], [0.315, 0.499, 21.92], [9.065, 4.628, 22.223], [7.325, 3.219, 21.737], [5.562, 8.514, 23.684], [3.197, 1.803, 14.284], [3.816, 8.473, 21.726], [2.3, 3.964, 15.307], [0.509, 0.848, 16.111], [0.068, 4.555, 17.972], [9.129, 2.014, 19.903], [2.643, 8.256, 16.777], [7.45, 4.194, 17.857], [7.32, 8.468, 21.728], [3.815, 5.746, 21.93], [1.552, 7.255, 18.305], [3.819, 0.499, 21.922], [5.566, 4.634, 22.22], [2.067, 3.259, 23.69], [4.154, 1.521, 18.859], [8.97, 4.481, 20.069], [3.553, 9.607, 17.86], [0.314, 7.22, 23.312], [5.531, 4.124, 19.91], [3.615, 3.288, 19.678], [9.064, 0.812, 23.736], [6.826, 6.693, 18.656], [7.318, 5.745, 21.929], [2.063, 4.632, 22.219], [3.817, 3.221, 21.733], [6.537, 9.23, 14.658], [7.988, 2.202, 11.09], [5.769, 5.293, 14.043], [4.185, 6.509, 10.038], [7.48, 2.575, 15.784], [1.307, 9.682, 15.146], [1.958, 3.373, 12.614], [1.862, 5.316, 17.014], [6.127, 7.048, 15.755], [0.533, 9.736, 17.851], [7.365, 10.058, 12.891], [5.406, 5.429, 17.54], [2.97, 9.964, 13.099], [5.502, 0.1, 18.055], [7.159, 1.49, 18.484], [5.415, 1.313, 16.228], [9.377, 8.701, 14.796], [1.966, 2.043, 19.98], [8.854, 6.652, 16.574]]}, "run_times": ["melt and quench of 2 cells with the learned potential PET-MAD, 64 runs (163 atoms): 2,035 to 5,457 s each on 4 vCPUs (AMD EPYC, Intel Xeon).", "r²SCAN relaxation, 127 runs (163 atoms): 138 to 1,285 s each on 16 vCPUs (AMD EPYC, Intel Xeon).", "HSE06 single point, 4 runs (163 atoms): 678 to 1,212 s each on 16 vCPUs (Intel Xeon)."]}